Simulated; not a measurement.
{"formula": "Pb3ZrTi2O9", "space_group": "Pmm2", "property": "spin–orbit splittings at the band edges", "method": {"name": "r²SCAN with spin–orbit coupling", "program": "dft", "known_error": "In our tests on 11 semiconductors with no atom heavier than tellurium, r²SCAN's split-off energies were typically 5% under the measured ones (in Carrier and Wei, arXiv:cond-mat/0403409), while its gaps are usually too narrow, and its spin splittings have had only one test against measurement (Sakano et al., arXiv:1205.3005)."}, "notes": ["The bands, and so the gap, were made self-consistent with spin–orbit coupling, with no atom moved.", "Coordinates of k are in the reciprocal axes of the conventional cell.", "The remaining notes are on the crystal's structure and ground state.", "The gap in r²SCAN is typically 20 to 30% too narrow, by our tests."], "values": {"r²SCAN_gap_without_the_coupling_eV": 2.46, "r²SCAN_gap_with_the_coupling_eV": 2.43, "valence_top_at": "near k = (0, 0.47, 0)", "conduction_bottom_at": "near k = (0.01, 0, 0.5)", "valence_spin_splitting_meV": 13, "valence_spin_splitting_coefficient_α_eV_Å": 0.4, "conduction_spin_splitting_meV": 2, "conduction_spin_splitting_coefficient_α_eV_Å": 0.1}, "structure": {"cell": {"a": 3.966, "b": 11.793, "c": 4.366}, "sites": [["Pb", "1a", 0, 0, 0], ["Pb", "2g", 0, 0.3251, 0.001], ["Zr", "1d", 0.5, 0.5, 0.5586], ["Ti", "2h", 0.5, 0.1622, 0.5511], ["O", "1b", 0, 0.5, 0.661], ["O", "1c", 0.5, 0, 0.6528], ["O", "1d", 0.5, 0.5, 0.1112], ["O", "2g", 0, 0.1626, 0.6436], ["O", "2h", 0.5, 0.163, 0.1515], ["O", "2h", 0.5, 0.3231, 0.6486]], "relaxed_in": "r²SCAN", "starting_structure": "a calculated one from the Materials Project"}, "ground_state": {"method": "r²SCAN", "program": "dft", "energy_above_hull_meV_per_atom": 23, "magnetic_order": "none"}, "notes_on_the_results": {"notes": ["Without the coupling, neither edge is a threefold level that lies clear of the other bands, so no split-off energy is given.", "Spins at the valence edge: the band's two branches lie 13 meV apart. The edge lies 0.017 Å⁻¹ from the zone-boundary point k = (0, 0.5, 0), where time reversal makes them meet, and 3.5 meV higher than the band there. Near that point they part by 2αk, with a linear coefficient α of 0.40 eV Å along [0 1 0], 0.21 along [1 0 0], and next to nothing at right angles to both. The spins circle round the point at right angles to k, in Rashba's pattern. Their component along any one axis makes up at most 79% of their squared length, with each direction of k weighted by its splitting squared.", "Spins at the conduction edge: the band's two branches lie 1.6 meV apart. The edge lies 0.008 Å⁻¹ from the zone-boundary point k = (0, 0, 0.5), where time reversal makes them meet, and under 1 meV lower than the band there. Near that point they part by 2αk, with a linear coefficient α of 0.10 eV Å along [1 0 0] and next to nothing across it. The spins keep mostly to one axis, along [0 1 0]. Their component along it makes up 100% of their squared length, with each direction of k weighted by its splitting squared."]}, "run_times": {"this_property": ["r²SCAN+SOC single point with band energies (15 atoms, 50 k-points, with a search for the band edges): 2.3 min on 16 vCPUs (AMD EPYC)."]}}